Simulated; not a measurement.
{"formula": "CoCl2", "space_group": "R-3m", "property": "an insulator's onset of absorption, refractive index and limiting solar efficiency", "method": {"name": "an absorption spectrum, starting from the crystal as relaxed in r²SCAN+U+rVV10 (U = 2.3 eV on Co)", "program": "Our DFT code; VASP 6.6.1", "settings": {"gap": "G0W0", "wavelength": 589, "thickness": 500}, "run_in": "r²SCAN+U+rVV10", "by_quantity": ["optical gap: r²SCAN+U+rVV10 with independent particles and G₀W₀'s gap, where absorption reaches 1 per μm", "band gap: G₀W₀ from r²SCAN; by VASP", "birefringence: r²SCAN+U+rVV10 with independent particles and G₀W₀'s gap, at 589 nm; in size", "birefringence: r²SCAN+U+rVV10 with independent particles and G₀W₀'s gap, at long wavelengths; in size", "electronic permittivity: r²SCAN+U+rVV10 with independent particles and G₀W₀'s gap; a mean over directions", "refractive index: r²SCAN+U+rVV10 with independent particles and G₀W₀'s gap, at 589 nm; a mean over directions", "refractive index: r²SCAN+U+rVV10 with independent particles and G₀W₀'s gap, at long wavelengths; a mean over directions"], "in_general": "Direct transitions are summed as independent particles, usually on r²SCAN's bands, and all are moved by one shift, to the chosen method's least direct gap. Excitons, local fields, phonons and spin–orbit coupling are left out. Abbe numbers are typically a quarter too high, and absorption near the edge is often only half the measured. Our DFT code gives the shifted dielectric function and the gap's transitions, from few k-points, since it interpolates by k·p theory. Our own scripts work out the absorption, indices, Kane energy and a film's limiting efficiency under NREL's ASTM G173 spectrum.", "caveats": ["A shift to G₀W₀'s gap, with no excitons to draw the absorption back down, tends to make the index and its dispersion too low, most where the gap is wide."]}, "notes": ["In a magnet one shift for all transitions is crude, and those within an ion's own shell, which colour many such crystals, are missing. Local fields would lower the index and the absorption most for light polarised perpendicular to its layers.", "A shift to G₀W₀'s gap, with no excitons to draw the absorption back down, tends to make the index and its dispersion too low, most where the gap is wide. Our tests of the index and the Abbe number were with HSE06's gap."], "structure": {"cell": {"a": 3.555, "c": 17.177}, "sites": [["Co", "3a", 0, 0, 0], ["Cl", "6c", 0, 0, 0.2559]], "relaxed_in": "r²SCAN+U+rVV10 (U = 2.3 eV on Co)", "starting_structure": "a measured one from the Crystallography Open Database"}, "values": {"photon_energy_at_which_absorption_reaches_1_per_μm_in_eV": "3.73 (0.33 eV above the gap)", "height_of_the_onset_of_absorption_above_the_band_gap_in_eV": 0.33, "Kane_energy_of_the_transition_across_the_least_direct_gap_in_eV": 0.0, "spread_of_the_onset_of_absorption_between_polarisations_in_eV": 0.01, "absorption_coefficient_at_589_nm_in_per_μm": 0, "limiting_solar_efficiency_of_a_film_500_nm_thick_in_%": 0.5, "refractive_index_at_589_nm": 1.99, "refractive_index_at_589_nm_if_that_lies_below_the_direct_gap": 1.99, "long-wave_refractive_index_by_independent_particles": 1.94, "electronic_permittivity_by_independent_particles": 3.76, "birefringence_at_589_nm": 0.081, "birefringence_at_589_nm_if_that_lies_below_the_direct_gap": 0.081, "long-wave_birefringence_by_independent_particles": 0.072, "Abbe_number": 24.8, "band_gap_by_G₀W₀_to_which_the_spectrum_is_moved_in_eV": "3.41 (by VASP)"}, "notes_on_the_results": {"notes": ["Optical spectrum by independent particles, in our DFT code with r²SCAN+U+rVV10, without excitons, local fields, phonons or spin–orbit coupling. Every transition is moved up by 0.23 eV, which makes the least direct gap the same as in VASP's G₀W₀ from r²SCAN, 3.44 eV. The band gap in VASP's G₀W₀ from r²SCAN is 3.41 eV, and without phonons nothing is absorbed between the two.", "The transition across r²SCAN+U+rVV10's least direct gap is forbidden or nearly so: its Kane energy 2|p|²/m is under 0.01 eV. The first one at that point whose mean Kane energy is 1 eV or more lies 1.76 eV higher.", "Averaged over polarisations, absorption reaches 1 per μm (10⁴ cm⁻¹) at 3.73 eV, which is 0.33 eV above the band gap of 3.41 eV, and 10 per μm at 4.45 eV. At 589 nm (2.10 eV) there is none.", "The polarisations' onsets lie close together: their spread, from where one reaches 1 per μm to where all do, is 0.01 eV.", "Up to 10 eV, the mean ε₂ has peaks of 0.71 at 4.0 eV, 2.2 at 5.1 eV, 2.3 at 6.3 eV and 6.6 at 8.6 eV.", "With the ions held, the mean permittivity is 3.76 in the static limit, for a long-wave index of 1.94 and a birefringence of 0.072. At 589 nm the mean refractive index is 1.99 (2.02 across c and 1.94 along c), with a birefringence of 0.081. The mean index rises by 0.0400 from 656 to 486 nm, for an Abbe number of 24.8.", "So wide a gap takes little sunlight: a film 500 nm thick would have a limiting efficiency of 0.5%."]}, "run_times": {"this_calculation": ["Our DFT code, r²SCAN+U+rVV10 single point with band energies (6 atoms, 392 k-points, bands at 2 k-points, spin-polarised): 10 s on 4 vCPUs (AMD EPYC).", "Our DFT code, r²SCAN+U+rVV10 single point with independent-particle optics, 2 runs (6 atoms, 392 k-points, spin-polarised): 23 s (1 k-point for the optics, 22 empty bands) and 10 min (35 empty bands) on 4 vCPUs (Intel Xeon)."]}}